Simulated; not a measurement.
{"formula": "LiB13C2", "space_group": "Imma", "property": "self-trapping of a carrier as a small polaron", "of": {"carrier": "electron"}, "method": {"name": "r²SCAN supercell at one k-point, searched from several distortions in PBEsol, with the carrier's self-interaction avoided by taking its energy from an orbital of the distorted, neutral cell and its forces from a run with a twentieth of it", "program": "VASP 6.6.1, with our DFT code for the permittivities", "known_error": "In 34 cases in oxides and halides, of which only three were free holes, it agreed with measurement on whether a carrier traps itself."}, "notes": ["A starting distortion around a single atom was calculated for B, and for no other element.", "Only a few of the crystal's bonds and sites were distorted, so a trap elsewhere isn't ruled out.", "The remaining notes are on the crystal's structure and ground state.", "The gap in r²SCAN is typically 20 to 30% too narrow, by our tests."], "values": {"trapping_energy_eV": 0.0}, "structure": {"cell": {"a": 5.664, "b": 10.81, "c": 8.028}, "sites": [["Li", "4e", 0, 0.25, 0.1962], ["B", "4e", 0, 0.25, 0.8641], ["B", "8h", 0, 0.0738, 0.6772], ["B", "8h", 0, 0.1667, 0.4878], ["B", "16j", 0.1604, 0.0689, 0.3408], ["B", "16j", 0.2469, 0.0717, 0.9485], ["C", "8h", 0, 0.1193, 0.8704]], "relaxed_in": "r²SCAN", "starting_structure": "a calculated one from the Materials Project"}, "ground_state": {"method": "r²SCAN", "program": "our DFT code", "energy_above_hull_meV_per_atom": 0, "magnetic_order": "none"}, "notes_on_the_results": {"notes": ["The supercell has 128 atoms, and its images lie 9.8 Å apart. In that cell, at one mean-value k-point, away from Γ, VASP relaxed five starting distortions with PBEsol, in which none bound the electron, and then the likeliest of them with r²SCAN. In r²SCAN, at that k-point, the undistorted cell's lowest empty orbital is 86% on B and 11% on C, counting only what lies within spheres about the atoms, which would miss much of it if it is s-like.", "No self-trapped electron was found. From the likeliest starting structure it spread too far to count as localised in both functionals, even when the forces that it exerts on the atoms were artificially increased. So the trapping energy is given as 0. A large polaron, wider than the cell, isn't ruled out."]}, "run_times": {"this_property": ["Our DFT code, r²SCAN single point (32 atoms, 45 k-points): 7 s on 4 vCPUs (Intel Xeon).", "Our DFT code, r²SCAN DFPT Γ-point phonons, permittivity and Born charges with their ground state (32 atoms, 45 k-points, further k-points of its own for the field's response): 51 s on 16 vCPUs (AMD EPYC).", "Our DFT code, r²SCAN DFPT Γ-point phonons with their ground state (32 atoms, 160 k-points): 94 s on 16 vCPUs (AMD EPYC)."]}}